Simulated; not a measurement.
{"formula": "Cs2HgF4", "space_group": "I4/mmm", "property": "elastic stiffness", "method": {"name": "r²SCAN, from the stresses under strains of about 1% with the atoms relaxed, at 0 K", "program": "dft", "known_error": "In our tests of r²SCAN on semiconductors and insulators without moments, the bulk modulus was typically 6% from the measured one (167 crystals), and the shear modulus 4%, mostly too high (57)."}, "notes": ["The constants are the independent ones, in Voigt's notation, with x along a and y in the plane of a and b.", "The first three moduli are a polycrystal's, as Hill's means of Reuss's and Voigt's bounds, and they give the sound speeds and the Debye temperature. The hydrostatic bulk modulus is a single crystal's, in the limit of zero pressure. The minimum conductivity is Cahill's estimate of what vibrations alone would carry in the same solid fully disordered, at high temperature, and isn't the crystal's.", "An elastically stable crystal can still have unstable vibrations.", "The values leave out spin–orbit coupling.", "The remaining notes are on the crystal's structure and ground state.", "The gap of a halide in r²SCAN is typically 25 to 35% too narrow, by our tests.", "With spin–orbit coupling a gap in r²SCAN is usually too narrow, so it needn't be nearer the real one than the gap without."], "structure": {"cell": {"a": 4.646, "c": 14.506}, "sites": [["Cs", "4e", 0, 0, 0.3569], ["Hg", "2a", 0, 0, 0], ["F", "4c", 0, 0.5, 0], ["F", "4e", 0, 0, 0.1545]], "relaxed_in": "r²SCAN", "starting_structure": "a calculated one from the Materials Project"}, "values": {"bulk_modulus_GPa": 34.0, "shear_modulus_GPa": 11.1, "young_modulus_GPa": 30.0, "poisson_ratio": 0.35, "elastically_stable": true, "elastic_constants_GPa": {"C11": 55.6, "C12": 15.8, "C13": 25.9, "C33": 62.8, "C44": 7.4, "C66": 9.5}, "density_g_per_cm3": 5.75, "hydrostatic_bulk_modulus_GPa": 33.6, "bulk_modulus_bounds_GPa": [33.6, 34.4], "shear_modulus_bounds_GPa": [10.2, 12.0], "universal_anisotropy_index": 0.87, "bulk_over_shear_modulus": 3.07, "young_moduli_along_x_y_z_GPa": [44.3, 44.3, 44.0], "linear_compressibilities_along_x_y_z_per_TPa": [11.7, 11.7, 6.24], "longitudinal_sound_speed_km_per_s": 2.91, "transverse_sound_speed_km_per_s": 1.39, "mean_sound_speed_km_per_s": 1.56, "debye_temperature_K": 165, "minimum_lattice_thermal_conductivity_W_per_m_K": 0.4}, "ground_state": {"method": "r²SCAN", "program": "dft", "energy_above_hull_meV_per_atom": 0, "magnetic_order": "none"}, "run_times": {"this_property": ["r²SCAN relaxation in a fixed cell for the elastic constants, 2 runs (7 atoms, 147 k-points, 4 steps): 10 s each on 16 vCPUs (AMD EPYC).", "r²SCAN relaxation in a fixed cell for the elastic constants, 3 runs (7 atoms, 147 k-points): from 7 s (1 step) to 18 s (4 steps) on 4 vCPUs (AMD EPYC), summing to 43 s.", "Together these used 8.2 vCPU-minutes."]}}